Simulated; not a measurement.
{"material": "amorphous SiO₂/largely crystalline HfO₂ with an oxide layer of 75% Zr and 25% Pm", "family": "dipole layers between amorphous silica and largely crystalline hafnia", "design": {"dopant": "Zr", "codopant": "Pm", "share": 25}, "added_cations_1e14_per_cm2": {"Pm": 1.81, "Zr": 5.44}, "method": "Learned potentials made this structure. NEP89 quenched the two films, and PET-MAD relaxed them, and then, with every mass set to 25 u, melted the middle of the stack at 5000 K, held it at 3200 K for 4.5 ps, cooled it to 1400 K in 9 ps and then to 100 K, and relaxed it. r²SCAN in our DFT code at 500 eV (PAW, Γ point, dipole correction) then relaxed it for up to 12 steps, towards 0.12 eV/Å. Atoms tagged 0 stayed where the potentials put them, and those tagged 2 moved as one body. The undoped stacks' and crystalline oxides' values were calculated beforehand in our DFT code, with the same PAW files. A threshold shift is the vacuum step of a blank, which is the same stack with a layer of HfO₂, less this stack's. The learned potential is poor for open 4f shells, so it melted La in place of Pm, and only the DFT relaxation tells the two apart. There Pm is trivalent, with its 4f electrons held in the core, so their levels are left out of the gap.", "check_against_measurements": "This method missed its check: for six elements, differences between mean shifts were 0.32 V off, where 0.25 was allowed and predicting no change gives 0.44. That supports a large change's direction, and not its size. The other quantities are unchecked. No measured shift was compared for Pm. No measured shift was compared for Zr.", "limits": "There is no silicon channel, gate metal or fixed charge, and the layer was put at the interface by hand. The potentials have no explicit long-range electrostatics. PET-MAD's energies favour large dipoles more than r²SCAN's do, so it probably exaggerates differences between layers. The slab's free faces can set its gap. The melt's height is fixed by an assumed volume for each oxide, which the added thickness mostly repeats.", "note": "This is one small glass. Its step scatters from glass to glass by 0.6 to 1.2 V, depending on the layer, so only the mean of many is a prediction. A state's shares are as our DFT code divides it among the atoms, and another division would give other shares.", "caution": "Some of these results are doubtful; see the notes after them.", "zero_of_the_shifts": "The blank only adds HfO₂ to HfO₂, which should shift nothing, yet its vacuum step lies 0.26 ± 0.05 V from that of the stack with no layer, for an unknown cause. So the zero of these shifts is unsure by about that much, and those from the blank were mostly more negative than the measured ones. This layer's mean shift is negative from the blank and positive from the stack with no layer, so the calculation doesn't show which way it moves a threshold.", "threshold_shift_of_all_cells_V": {"mean": -0.224, "standard_error": 0.069, "cells": 126, "mean_from_the_stack_with_no_layer": 0.037}, "r2SCAN": {"vacuum_step_hafnia_less_silica_eV": -2.249, "slab_gap_eV": 3.391, "highest_filled_state_shares": {"O": 0.94, "Si": 0.05, "Hf": 0.0, "Pm": 0.02, "Zr": 0.0}, "lowest_empty_state_shares": {"O": 0.4, "Si": 0.0, "Hf": 0.57, "Pm": 0.0, "Zr": 0.03}, "threshold_shift_V": 1.284, "largest_force_left_eV_per_angstrom": 0.048, "dopants": {"Pm": {"effective_coordination_number": 3.97, "oxygen_bond_angstrom": 2.275, "share_of_its_oxygens_on_Si": 0.89, "share_of_its_oxygens_on_Hf": 0.33}, "Zr": {"effective_coordination_number": 5.09, "oxygen_bond_angstrom": 2.066, "share_of_its_oxygens_on_Si": 0.38, "share_of_its_oxygens_on_Hf": 0.62}}, "Si_O_Si_bridges": 39, "oxygens_on_one_Si": 18, "O_O_bonds": 0}, "HSE06_on_that_structure": {"vacuum_step_hafnia_less_silica_eV": -2.397, "slab_gap_eV": 4.454}, "structure_from_the_learned_potentials": {"cell_angstrom": [10.5, 10.5, 29.0], "elements": "O Si Si Si O O O Si O O O O O O O Si O O Si Si O O Si O O Si O O Si O Si O Si O Si O O O Si O O O O O Si Si O O O Si O O O O Si O O Si O O O O O Si O Si O Si Si Si O O O O Hf O O O Hf Hf O Hf O Hf Hf O O Hf O O O O Hf O O O O Hf Hf O O O Hf O O Hf O O O O Hf O Hf Hf O O Hf Hf Hf O O O O O O O O O Hf O O Hf Hf Hf Hf O O O O Hf O O O O O Pm Zr O O O Zr Zr O O Zr O O O O O Pm O O Zr O Zr O", "tags": "00010101100101010011101101110001011110000001000010010101011110101100010112121211111222221212111212222222112122211212121121221211112122121122211111111111111111111111111", "positions_angstrom": [[7.743, 0.365, 5.446], [9.655, 6.299, 8.065], [7.18, 1.645, 6.321], [9.536, 5.366, 10.694], [1.966, 5.513, 5.648], [2.689, 3.944, 9.622], [10.245, 7.582, 7.28], [2.696, 9.351, 10.167], [1.533, 8.561, 11.015], [6.762, 8.245, 5.251], [7.498, 1.3, 7.899], [10.466, 0.113, 10.688], [8.402, 5.485, 7.414], [4.299, 1.051, 15.767], [0.429, 5.288, 7.986], [0.263, 9.36, 11.713], [3.124, 0.401, 6.672], [3.268, 7.054, 7.41], [2.859, 5.994, 16.232], [9.134, 3.826, 15.896], [8.718, 6.07, 11.929], [9.973, 4.476, 5.694], [5.164, 7.522, 10.779], [6.148, 3.024, 11.899], [5.882, 6.712, 7.239], [1.694, 3.869, 10.943], [6.793, 7.738, 10.922], [7.284, 10.398, 9.982], [1.796, 0.036, 7.542], [5.55, 1.588, 6.121], [4.544, 6.226, 7.997], [3.222, 8.964, 15.031], [3.195, 3.532, 8.089], [9.427, 6.618, 9.608], [8.717, 1.687, 13.966], [9.643, 2.57, 15.004], [7.573, 3.658, 16.452], [1.057, 1.199, 8.437], [6.973, 10.341, 8.448], [4.412, 6.795, 5.112], [4.245, 4.676, 7.614], [9.366, 8.758, 5.26], [4.045, 2.17, 8.197], [1.504, 0.384, 16.189], [7.913, 9.271, 5.84], [8.308, 4.665, 6.017], [7.144, 5.593, 5.213], [2.264, 9.379, 8.588], [9.231, 5.259, 15.103], [2.872, 6.86, 5.832], [5.365, 10.351, 8.09], [4.81, 6.476, 9.58], [7.734, 9.245, 7.489], [2.539, 0.447, 10.578], [6.051, 6.814, 5.627], [8.814, 4.079, 10.13], [7.751, 3.126, 5.991], [8.097, 7.566, 11.922], [9.336, 8.602, 11.787], [9.102, 1.903, 12.476], [4.192, 8.811, 10.465], [1.903, 3.441, 7.077], [2.394, 3.618, 12.411], [0.908, 4.65, 6.554], [4.728, 7.009, 12.26], [6.153, 3.493, 13.39], [0.64, 10.018, 6.571], [0.274, 8.526, 6.08], [4.538, 0.976, 7.239], [1.112, 1.1, 10.08], [1.712, 7.989, 5.442], [7.48, 7.815, 13.446], [3.42, 0.552, 19.787], [2.135, 5.775, 22.067], [9.726, 2.199, 19.821], [10.108, 2.28, 21.86], [3.408, 6.288, 17.761], [2.136, 9.276, 22.07], [4.372, 2.41, 19.632], [4.593, 5.828, 19.704], [5.682, 2.469, 18.03], [9.88, 5.758, 19.825], [8.686, 0.447, 20.136], [3.602, 9.274, 23.467], [6.266, 0.532, 22.365], [7.381, 2.283, 22.068], [4.854, 5.781, 21.883], [6.266, 7.53, 22.366], [0.477, 2.078, 18.249], [4.897, 0.528, 23.84], [0.755, 7.552, 20.246], [7.712, 4.032, 23.884], [9.841, 9.269, 19.794], [5.868, 3.996, 20.18], [0.696, 3.995, 20.094], [7.379, 9.281, 22.07], [2.317, 4.437, 16.219], [3.602, 2.274, 23.467], [8.858, 2.28, 23.448], [10.151, 7.53, 23.815], [7.71, 0.533, 23.883], [10.107, 5.779, 21.86], [3.6, 5.775, 23.465], [4.853, 9.28, 21.884], [8.718, 7.498, 20.01], [1.839, 0.521, 18.3], [2.454, 7.524, 23.883], [8.205, 2.174, 18.438], [2.454, 4.025, 23.883], [4.897, 7.526, 23.84], [1.022, 0.525, 22.348], [6.033, 5.796, 18.306], [1.965, 7.63, 18.545], [1.022, 4.025, 22.345], [5.966, 7.574, 20.217], [2.453, 0.524, 23.888], [5.981, 2.127, 16.01], [8.858, 5.779, 23.448], [1.557, 3.814, 18.17], [2.937, 2.285, 18.057], [10.152, 4.027, 23.816], [8.671, 4.055, 20.052], [10.149, 0.53, 23.816], [4.897, 4.028, 23.841], [3.425, 7.571, 19.961], [4.854, 2.282, 21.884], [5.939, 0.516, 20.139], [7.907, 7.441, 16.55], [4.549, 9.32, 19.778], [8.396, 9.31, 18.279], [2.136, 2.274, 22.069], [7.282, 7.508, 18.54], [1.021, 7.526, 22.345], [8.857, 9.279, 23.448], [7.245, 0.415, 18.591], [7.38, 5.78, 22.068], [1.585, 7.095, 16.177], [9.92, 8.262, 15.361], [7.712, 7.529, 23.882], [6.266, 4.03, 22.366], [10.107, 9.28, 21.86], [5.798, 9.166, 18.165], [0.738, 0.457, 20.161], [3.979, 6.162, 15.109], [8.647, 0.161, 14.462], [7.884, 2.1, 10.587], [5.532, 6.774, 14.002], [0.657, 9.174, 18.207], [0.62, 5.091, 11.061], [8.577, 5.799, 18.197], [7.941, 8.935, 15.137], [4.572, 9.638, 16.278], [4.894, 3.15, 14.438], [10.211, 4.14, 17.062], [7.273, 4.068, 18.573], [0.721, 5.989, 18.276], [7.174, 2.356, 14.231], [0.793, 2.536, 10.67], [6.79, 0.358, 16.451], [6.455, 5.042, 13.744], [2.629, 2.736, 14.398], [3.234, 9.299, 17.939], [5.869, 8.5, 15.22], [1.265, 9.267, 15.1], [3.341, 4.218, 19.55], [9.822, 6.489, 16.487], [0.794, 9.757, 13.213]]}, "structure_after_r2SCAN": {"cell_angstrom": [10.5, 10.5, 29.0], "elements": "O Si Si Si O O O Si O O O O O O O Si O O Si Si O O Si O O Si O O Si O Si O Si O Si O O O Si O O O O O Si Si O O O Si O O O O Si O O Si O O O O O Si O Si O Si Si Si O O O O Hf O O O Hf Hf O Hf O Hf Hf O O Hf O O O O Hf O O O O Hf Hf O O O Hf O O Hf O O O O Hf O Hf Hf O O Hf Hf Hf O O O O O O O O O Hf O O Hf Hf Hf Hf O O O O Hf O O O O O Pm Zr O O O Zr Zr O O Zr O O O O O Pm O O Zr O Zr O", "tags": "00010101100101010011101101110001011110000001000010010101011110101100010112121211111222221212111212222222112122211212121121221211112122121122211111111111111111111111111", "positions_angstrom": [[7.743, 0.365, 5.446], [9.655, 6.299, 8.065], [7.18, 1.645, 6.321], [9.433, 5.324, 10.649], [1.966, 5.513, 5.648], [2.63, 3.91, 9.61], [10.245, 7.582, 7.28], [2.59, 9.326, 10.18], [1.39, 8.509, 10.955], [6.762, 8.245, 5.251], [7.498, 1.3, 7.899], [10.332, 0.048, 10.52], [8.402, 5.485, 7.414], [3.892, 0.961, 15.418], [0.429, 5.288, 7.986], [0.067, 9.307, 11.543], [3.124, 0.401, 6.672], [3.268, 7.054, 7.41], [2.472, 5.87, 15.92], [8.704, 3.687, 15.544], [8.575, 6.012, 11.874], [9.973, 4.476, 5.694], [5.048, 7.499, 10.754], [5.785, 3.014, 11.574], [5.882, 6.712, 7.239], [1.594, 3.832, 10.9], [6.666, 7.714, 10.841], [7.231, 10.45, 9.986], [1.796, 0.036, 7.542], [5.55, 1.588, 6.121], [4.544, 6.226, 7.997], [2.754, 8.813, 14.738], [3.195, 3.532, 8.089], [9.391, 6.608, 9.599], [8.33, 1.546, 13.61], [9.213, 2.423, 14.691], [7.141, 3.541, 16.105], [1.057, 1.199, 8.437], [6.973, 10.341, 8.448], [4.412, 6.795, 5.112], [4.245, 4.676, 7.614], [9.366, 8.758, 5.26], [4.045, 2.17, 8.197], [1.135, 0.337, 15.899], [7.913, 9.271, 5.84], [8.308, 4.665, 6.017], [7.144, 5.593, 5.213], [2.264, 9.379, 8.588], [8.825, 5.113, 14.742], [2.872, 6.86, 5.832], [5.365, 10.351, 8.09], [4.73, 6.44, 9.577], [7.734, 9.245, 7.489], [2.407, 0.405, 10.632], [6.051, 6.814, 5.627], [8.712, 4.063, 10.03], [7.751, 3.126, 5.991], [7.939, 7.503, 11.857], [9.169, 8.528, 11.669], [8.726, 1.82, 12.137], [4.082, 8.793, 10.493], [1.903, 3.441, 7.077], [2.27, 3.587, 12.365], [0.908, 4.65, 6.554], [4.595, 6.93, 12.205], [5.794, 3.39, 13.088], [0.64, 10.018, 6.571], [0.274, 8.526, 6.08], [4.538, 0.976, 7.239], [1.005, 1.071, 10.06], [1.712, 7.989, 5.442], [7.26, 7.744, 13.354], [2.897, 0.426, 19.453], [1.545, 5.644, 21.696], [9.211, 2.072, 19.445], [9.518, 2.149, 21.49], [2.912, 6.123, 17.5], [1.546, 9.145, 21.699], [3.877, 2.274, 19.262], [4.061, 5.698, 19.332], [5.218, 2.33, 17.67], [9.351, 5.624, 19.45], [8.149, 0.285, 19.744], [3.011, 9.143, 23.097], [5.676, 0.4, 21.995], [6.791, 2.152, 21.697], [4.263, 5.65, 21.513], [5.676, 7.398, 21.995], [0.01, 1.967, 17.918], [4.306, 0.397, 23.469], [0.2, 7.435, 19.875], [7.121, 3.9, 23.514], [9.318, 9.132, 19.391], [5.335, 3.862, 19.819], [0.155, 3.877, 19.737], [6.788, 9.15, 21.7], [1.927, 4.309, 15.894], [3.011, 2.143, 23.097], [8.268, 2.149, 23.078], [9.56, 7.399, 23.444], [7.12, 0.402, 23.512], [9.516, 5.648, 21.49], [3.01, 5.644, 23.095], [4.263, 9.149, 21.514], [8.173, 7.384, 19.6], [1.358, 0.416, 17.978], [1.863, 7.393, 23.513], [7.721, 2.038, 18.075], [1.863, 3.894, 23.513], [4.306, 7.395, 23.47], [0.431, 0.394, 21.978], [5.525, 5.646, 17.943], [1.461, 7.505, 18.202], [0.431, 3.894, 21.975], [5.423, 7.438, 19.832], [1.863, 0.393, 23.518], [5.594, 2.016, 15.648], [8.268, 5.648, 23.077], [1.088, 3.702, 17.834], [2.472, 2.167, 17.696], [9.561, 3.895, 23.446], [8.136, 3.92, 19.7], [9.558, 0.398, 23.445], [4.306, 3.897, 23.471], [2.884, 7.447, 19.642], [4.264, 2.15, 21.514], [5.403, 0.398, 19.772], [7.353, 7.175, 16.146], [4.029, 9.18, 19.404], [7.911, 9.174, 17.798], [1.546, 2.142, 21.699], [6.754, 7.358, 18.129], [0.43, 7.395, 21.975], [8.267, 9.148, 23.077], [6.743, 0.286, 18.233], [6.79, 5.649, 21.698], [1.184, 6.942, 15.857], [9.481, 8.21, 15.26], [7.121, 7.398, 23.512], [5.676, 3.899, 21.996], [9.516, 9.148, 21.49], [5.316, 9.056, 17.806], [0.182, 0.33, 19.812], [3.724, 6.071, 14.96], [8.326, 0.028, 14.122], [7.526, 2.228, 10.354], [5.377, 6.629, 13.923], [0.184, 9.072, 17.846], [0.51, 5.049, 11.027], [8.076, 5.641, 17.839], [7.52, 8.973, 15.04], [4.072, 9.534, 15.919], [4.546, 3.06, 14.147], [9.761, 4.012, 16.724], [6.766, 3.93, 18.212], [0.22, 5.865, 17.936], [6.77, 2.17, 13.875], [0.694, 2.495, 10.666], [6.432, 0.263, 16.097], [6.219, 4.875, 13.541], [2.331, 2.576, 14.267], [2.753, 9.162, 17.622], [5.47, 8.504, 14.944], [0.81, 9.18, 14.887], [2.816, 4.071, 19.23], [9.338, 6.338, 16.141], [0.501, 9.777, 13.053]]}, "notes_on_the_results": {"known_limit": "Where our DFT code holds a lanthanide's 4f shell in the core, it uses pslibrary's PAW files with an added f projector. That projector was set by agreement with VASP, so a repeat in VASP isn't wholly independent. "}, "run_times": ["melt and quench of 2 cells with the learned potential PET-MAD, 64 runs (167 atoms): 2,367 to 5,759 s each on 4 vCPUs (AMD EPYC, Intel Xeon).", "r²SCAN relaxation in our DFT code, 127 runs (167 atoms): 127 to 958 s each on 16 vCPUs (AMD EPYC, Intel Xeon).", "HSE06 single point in our DFT code, 4 runs (167 atoms): 510 to 1,216 s each on 16 vCPUs (AMD EPYC, Intel Xeon)."]}